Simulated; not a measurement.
{"formula": "Y4Ga2O9", "space_group": "Pbcn", "property": "electric field gradients and quadrupole couplings", "method": {"name": "r²SCAN", "program": "dft", "known_error": "In our tests on 74 crystals, 83 quadrupole couplings of various elements lay typically 10% from the measured ones, and within 25% four times in five, though small ones can be far off."}, "notes": ["The gradients are for atoms at rest. Vzz is the tensor's principal value of largest size. A coupling is the size of eQVzz/h, for the isotope's tabulated quadrupole moment Q (Stone, IAEA, INDC(NDS)-0833, 2021). A site's number counts its element's sites in the structure's order.", "The remaining notes are on the crystal's structure and ground state.", "The gap in r²SCAN is typically 20 to 30% too narrow, by our tests."], "caution": "Some of these results are doubtful; see the notes after them.", "values": {"sites": {"Y1": {"Vzz_1e21_V_per_m2": -8.39, "asymmetry": 0.43}, "Y2": {"Vzz_1e21_V_per_m2": 7.24, "asymmetry": 0.95}, "Ga": {"Vzz_1e21_V_per_m2": -3.99, "asymmetry": 0.91, "Vzz_axis": "at 12° to its shortest bond (to O)", "isotope": "69Ga", "quadrupole_coupling_size_MHz": 16.5, "highest_NQR_line_MHz": 9.33}, "O1": {"Vzz_1e21_V_per_m2": -2.15, "asymmetry": 0.19, "isotope": "17O", "quadrupole_coupling_size_MHz": 1.33, "highest_NQR_line_MHz": 0.397}, "O2": {"Vzz_1e21_V_per_m2": 4.37, "asymmetry": 0.52, "isotope": "17O", "quadrupole_coupling_size_MHz": 2.7, "highest_NQR_line_MHz": 0.774}, "O3": {"Vzz_1e21_V_per_m2": 3.13, "asymmetry": 0.88, "isotope": "17O", "quadrupole_coupling_size_MHz": 1.94, "highest_NQR_line_MHz": 0.522}, "O4": {"Vzz_1e21_V_per_m2": 5.48, "asymmetry": 0.44, "isotope": "17O", "quadrupole_coupling_size_MHz": 3.39, "highest_NQR_line_MHz": 0.982}, "O5": {"Vzz_1e21_V_per_m2": -5.24, "asymmetry": 0.97, "isotope": "17O", "quadrupole_coupling_size_MHz": 3.24, "highest_NQR_line_MHz": 0.861}}}, "structure": {"cell": {"a": 11.45, "b": 6.033, "c": 10.967}, "sites": [["Y", "8d", 0.0005, 0.2499, 0.0844], ["Y", "8d", 0.1394, 0.2291, 0.7921], ["Ga", "8d", 0.2281, 0.4418, 0.5399], ["O", "4c", 0, 0.035, 0.25], ["O", "8d", 0.0542, 0.3847, 0.6134], ["O", "8d", 0.1169, 0.0435, 0.9697], ["O", "8d", 0.1755, 0.4342, 0.3781], ["O", "8d", 0.2245, 0.2999, 0.1349]], "relaxed_in": "r²SCAN", "starting_structure": "a calculated one from the Materials Project"}, "ground_state": {"method": "r²SCAN", "program": "dft", "energy_above_hull_meV_per_atom": 71, "magnetic_order": "none"}, "notes_on_the_results": {"notes": ["By Löwdin's projections, Ga's p orbital along the axis of Vzz holds 0.46 electrons, and the two across it 0.45 each on average. These counts move charge from anions to cations, so they compare only between sites with like neighbours, and to about 0.03 electron. In our tests an imbalance of under 0.2 electron followed the gradient poorly.", "Where the asymmetry is near 1, Vzz's sign and axis say little.", "The remaining notes are on the crystal's structure and ground state.", "Another structure of this formula, one from the Materials Project in space group P2_1/c, lies 42 meV per atom below the crystal."]}, "run_times": {"this_property": ["r²SCAN single point with electric field gradients (60 atoms, 54 k-points): 30 s on 16 vCPUs (Intel Xeon).", "r²SCAN single point (60 atoms, 54 k-points): 35 s on 16 vCPUs (AMD EPYC).", "Together these used 17 vCPU-minutes."]}}